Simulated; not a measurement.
{"formula": "Sr4In2N", "space_group": "I4_1/amd", "property": "surface energy and work function", "of": {"face": "(1 0 3)", "termination": "2 Sr, with In at 0.10 Å beneath it as cut"}, "method": {"name": "r²SCAN on a slab", "program": "dft", "known_error": "In our r²SCAN tests, work functions were 0.2 eV too low on average and up to 0.7 (37 faces of 16 crystals), and five elements' mean surface energies within 21% of measurement; compounds' are untested."}, "notes": ["Those differ slightly, which adds to the error of any difference between the runs, and can by itself fail a check.", "The slab was started in the crystal's magnetic order, and no other was tried at the face.", "The surface stress is rough: in our test on one face of a metal, it went from 0.8 to 1.9 N/m with the mesh and the thickness.", "The cut breaks 19.9 Sr–In (3.52 to 3.85 Å), 2.2 Sr–N (2.62 Å) and 1.1 In–In (3.33 Å) bonds per nm², for the two new faces together.", "The slab is bare and stoichiometric. A learned potential (PET-OMat) chose its cut and starting positions, from which r²SCAN relaxed it, with its middle held. A reconstruction may have been missed, and no other thickness was tried."], "structure": {"origin_choice": 2, "cell": {"a": 5.237, "c": 30.694}, "sites": [["Sr", "8e", 0, 0.25, 0.1253], ["Sr", "8e", 0, 0.25, 0.793], ["In", "8e", 0, 0.25, 0.2835], ["N", "4a", 0, 0.75, 0.125]], "relaxed_in": "r²SCAN", "starting_structure": "a calculated one from the Materials Project", "slab": {"atoms": 42, "thickness_A": 14.0, "surface_cell": {"a": 5.24, "b": 17.44, "gamma": 98.6}}}, "values": {"surface_energy_J_per_m2": 0.66, "work_function_eV": 2.6, "tensile_surface_stress_averaged_over_directions_N_per_m": 0.6, "outer_atoms_move_out_from_slab_middle_A": {"Sr": -0.1}}, "ground_state": {"method": "r²SCAN", "program": "dft", "energy_above_hull_meV_per_atom": 0, "magnetic_order": "none"}, "run_times": {"this_property": ["The learned potential PET-OMat, first guess at the structure, which DFT may not use (14 atoms): 7 s on 4 vCPUs (Intel Xeon).", "The learned potential PET-OMat, screening and relaxations of candidate slabs, 3 runs (at most 96 atoms): from 27 s (1 face) to 3.2 min (13 faces) on 16 vCPUs, summing to 4.8 min.", "r²SCAN relaxation in a fixed cell, 2 runs (spin-polarised, cell with vacuum, 4 steps): 29 s (14 atoms, 49 k-points) and 2.9 min (28 atoms, 21 k-points) on 16 vCPUs (AMD EPYC).", "r²SCAN single point, 6 runs (spin-polarised): from 50 s (14 atoms, 121 k-points, cell with vacuum) to 5.5 min (42 atoms, 44 k-points, cell with vacuum) on 16 vCPUs (AMD EPYC), summing to 18 min.", "r²SCAN relaxation in a fixed cell, with its SCF unconverged (42 atoms, 21 k-points, spin-polarised, cell with vacuum): 24 min on 16 vCPUs (AMD EPYC).", "r²SCAN relaxation in a fixed cell (42 atoms, 21 k-points, spin-polarised, cell with vacuum, 12 steps): 3.0 h on 32 vCPUs (AMD EPYC).", "Together these used 108 vCPU-hours.", "These runs were for 3 cuts of its faces together."]}}